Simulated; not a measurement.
{"formula": "Nb4InAlC2", "space_group": "P-6m2", "property": "optical response and colour of a metal", "method": {"name": "r²SCAN", "program": "dft", "known_error": "In our tests on 21 metals, its reflectance near 633 nm missed the measured one by 4 percentage points in the median, but by 19 to 28 in copper, TiN and AuAl₂, and in an earlier test by 38 in VN."}, "notes": ["The spectrum is that of independent particles, without local fields or spin–orbit coupling. The free electrons' damping isn't calculated, but taken as 0.1 eV. The transitions between bands are smeared by 0.1 eV, and their lifetimes, which would smooth peaks and dips, are left out.", "A reflectance is a flat surface's at normal incidence, and the colour is that of its mirror reflection in daylight. They and ε are means over polarisations. The film is free-standing and has that mean ε, and the sunlight is AM1.5G. The sphere is far smaller than the wavelength, and a value for a range is a mean over photon energy. The dip is the lowest clear local minimum from 390 to 750 nm, and its place is only rough.", "The lowest plasmon is taken as the first energy at which ε₁ rises through zero with an ε₂ under 2, or under 5 if that zero is sharp. The strongest peak of energy loss can lie far higher. Over 8 eV ε₁ often grazes zero, so the plasmon can be many eV wide, and another zero could have counted. Its energy hasn't been tested against measurement."], "values": {"unscreened_plasma_energy_of_free_electrons_eV": 4.3, "least_unscreened_plasma_energy_over_polarisations_eV": 2.36, "polarisation_of_plasmon_and_onset": "across c", "lowest_plasmon_eV": 18.35, "interband_onset_eV": null, "reflectance_percent": {"450 nm": 48, "550 nm": 46, "633 nm": 43, "650 nm": 44}, "permittivity_at_633_nm": {"ε1": 8.1, "ε2": 14}, "dip_in_reflectance": {"wavelength_nm": 630, "reflectance_percent": 43}, "interband_ε2": {"0.5 eV": 26, "0.75 eV": 29, "1 eV": 25, "1.25 eV": 22, "1.5 eV": 23, "2 eV": 14, "3 eV": 21, "5 eV": 16}, "colour_CIELAB": {"L*": 73, "a*": 0, "b*": -3, "C*": 3}, "sunlight_absorbed_by_an_opaque_piece_percent": 47, "daylight_through_a_10_nm_film_percent": 26, "width_of_hyperbolic_range_eV": 0.0, "absorption_of_a_small_sphere_in_water_um2_per_um3": {"400 to 700 nm": 11, "700 to 1350 nm": 5.8}, "mean_interband_ε2_from_800_to_2500_nm": 25}, "structure": {"cell": {"a": 3.142, "c": 14.216}, "sites": [["Nb", "2g", 0, 0, 0.3428], ["Nb", "2h", "1/3", "2/3", 0.1713], ["In", "1a", 0, 0, 0], ["Al", "1d", "1/3", "2/3", 0.5], ["C", "2i", "2/3", "1/3", 0.2565]], "relaxed_in": "r²SCAN", "starting_structure": "a calculated one, made by putting other elements into a structure from the Materials Project or the Crystallography Open Database and relaxing it with the learned potential PET-OMat"}, "ground_state": {"method": "r²SCAN", "program": "dft", "energy_above_hull_meV_per_atom": 6, "magnetic_order": "none"}, "notes_on_the_results": {"notes": ["The free electrons' plasma energy is 4.30 eV (5.0 across c and 2.4 along c). The plasmon is given for light polarised across c, where the crystal conducts best. That polarisation's ε₁ first rises through zero at 1.16 eV, but with an ε₂ of 22 that is too damped to count as a plasmon. The lowest zero that is sharp, or has little loss, is the plasmon at 18.35 eV.", "Up to 8 eV, the mean ε₂ of the transitions between bands has local peaks of 22 at 3.0 eV and 16 at 5.0 eV. For light polarised across c, the ε₂ of the transitions between bands is already over 1 at 0.3 eV, the lowest energy that is looked at, so no onset is given. A clear window, in which it stays under 1 just above the plasmon, is looked for only where the plasmon lies under 5 eV.", "Between 0.5 and 5 eV, a small sphere of it in water absorbs with its most prominent peak at 4.35 eV, where its cross-section for each volume is 37 μm² per μm³ and ε is −0.18 + 8.3i for the polarisation that absorbs most. The sphere's plasmon needs ε₁ near −3.5 and a small ε₂.", "From 0.42 eV to 1.16 eV, ε₁ is negative for one polarisation and positive for another, and that is the widest of several such stretches. But to count as hyperbolic it has to be larger in size than ε₂ in both, and no such range is 0.05 eV wide. Within that stretch it comes nearest at 0.67 eV, where ε is −24 + 36i across c and 17 + 26i along c."]}, "run_times": {"this_property": ["r²SCAN single point with independent-particle optics (8 atoms, 588 k-points, 58 empty bands, k·p interpolation between the k-points): 8.2 min on 4 vCPUs (AMD EPYC)."]}}